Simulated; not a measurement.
{"formula": "NpB2O6", "space_group": "C2", "property": "orbital make-up of the electronic states", "method": {"name": "r²SCAN+rVV10, with Löwdin's projections of the states", "program": "our DFT code", "known_error": "In our tests on 61 crystals, our DFT code and VASP agreed within 0.05 eV on a centre and 1 point on a share nine times in ten, but another choice of orbitals often changes a share by 10 to 60% of itself, and typically moves a centre by 0.1 eV, or by 0.3 for an early metal's d and 0.7 for a metal's p."}, "notes": ["Our DFT code projects the states on free atoms' orbitals, made orthogonal by Löwdin's method, and our own script averages over energy, so counts and shares are approximate.", "A shell's centre is the mean energy of the middle 80% of its filled states, over all its element's atoms, and its marks are the means around their 10% and 90% points. Its count includes its share of the bonds, so a formally empty shell has one too.", "What a shell has below the lowest energy that is counted, as in the 2s bands of N, O and F, is left out, so its count can be short.", "Energies are from the valence-band top, and states are counted down to −12 eV. A shell may have gaps between its marks, so its centre is a mean and needn't be a level. Weight in a distant band can pull a mark far out, and the centre too.", "In reality the 5f states of Np are much changed by spin–orbit coupling and by correlation, which are left out, so their figures are only a rough guide.", "The shares of the highest filled and the lowest empty state are means over any states that are degenerate with them. Those within 0.3 eV can differ, since a flatter band nearby can outweigh that state.", "The rest of the states lies in shells that aren't named, such as most elements' outer s, or in no orbital, as between the atoms. Most metals' empty p shells aren't projected on, so their neighbours' counts and shares take in part of that weight.", "The d shell of Np is wide enough to take in part of the neighbours' states, so its weight in the filled states can be too high.", "The remaining notes are on the crystal's structure and ground state.", "A partly filled 5f shell has several states in r²SCAN, and a calculation can end in one that is up to 0.1 eV per atom above the lowest, with another gap and another ranking of the magnetic orders.", "The ground state's moments on neptunium are the spins alone, without the orbital moments that spin–orbit coupling brings. The real moments on neptunium, and their order, may be quite different, or they may vanish.", "r²SCAN puts the filled 5f levels of neptunium too high and the empty ones too low, so the real gap may be much wider than r²SCAN's, as it was by 1.5 to 2 eV in our tests of three dioxides.", "With spin–orbit coupling a gap in r²SCAN+rVV10 is usually too narrow, so it needn't be nearer the real one than the gap without.", "r²SCAN+rVV10 can choose the wrong magnetic order, or give one to a crystal that really has none."], "caution": "The crystal's structure or ground state is in some doubt; see the notes after the results.", "values": {"filled_shells": {"Np 6d": {"electrons_per_atom": 1.6, "centre_eV": -3.95, "lower_mark_eV": -6.0, "upper_mark_eV": -2.7}, "Np 5f": {"electrons_per_atom": 3.7, "centre_eV": -1.87, "lower_mark_eV": -3.6, "upper_mark_eV": 0.0}, "B 2p": {"electrons_per_atom": 1.0, "centre_eV": -5.86, "lower_mark_eV": -8.8, "upper_mark_eV": -2.9}, "O 2p": {"electrons_per_atom": 4.6, "centre_eV": -3.61, "lower_mark_eV": -7.4, "upper_mark_eV": -1.7}}, "shares_within_0.3_eV_of_the_valence_band_top_percent": {"Np 5f": 95, "O 2p": 4}, "shares_within_0.3_eV_of_the_conduction_band_bottom_percent": {"Np 5f": 94, "O 2p": 5, "the rest": 1}, "shares_of_the_highest_filled_state_percent": {"Np 5f": 94, "O 2p": 6, "the rest": 1}, "shares_of_the_lowest_empty_state_percent": {"Np 5f": 95, "O 2p": 4, "the rest": 1}}, "structure": {"cell": {"a": 10.246, "b": 4.152, "c": 5.551, "beta": 108.33}, "sites": [["Np", "2a", 0, 0, 0], ["B", "4c", 0.1988, 0.5941, 0.3988], ["O", "4c", 0.0946, 0.4833, 0.2076], ["O", "4c", 0.1134, 0.9952, 0.821], ["O", "4c", 0.2148, 0.9251, 0.4009]], "relaxed_in": "r²SCAN+rVV10", "starting_structure": "a guess, made by putting other elements into another crystal's structure, and relaxing or resizing it with learned potentials"}, "ground_state": {"method": "r²SCAN+rVV10", "program": "our DFT code", "energy_above_hull_meV_per_atom": 0, "magnetic_order": "antiferromagnetic", "kind_of_order_is_decided_in_this_method": false}, "notes_on_the_results": {"notes": ["The remaining notes are on the crystal's structure and ground state.", "The magnetic order is undecided, since the lowest states are too close to rank with confidence.", "The gap depends on the order: in r²SCAN+rVV10 and on the same k-points, another state, with a net moment of 1.0 μB per formula unit, has a gap that is 0.12 eV narrower."]}, "run_times": {"this_property": ["Our DFT code, r²SCAN+rVV10 single point with density of states (18 atoms, 100 k-points, 968-point k-mesh for the density of states, spin-polarised): 3.8 min on 16 vCPUs (Intel Xeon)."]}}